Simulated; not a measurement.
{"formula": "CaCu2O4", "space_group": "Pmna", "property": "large polarons", "method": {"name": "r²SCAN, by Fröhlich's model and Feynman's solution of it, from the band masses, the Born charges and the vibrations at Γ", "program": "dft", "known_error": "In our tests on six simple semiconductors and halides, the electrons' coupling lay within 20% of the value that follows from measurements in five (listed by Devreese, arXiv:cond-mat/0004497) and was half of it in CuCl (whose measured phonon we took from memory), and holes, edges of d or f bands and compounds of Pb, Bi or Po weren't tested."}, "notes": ["Masses are in electron masses, at the polar phonons' energy from each band edge, and α is the Fröhlich coupling. The model leaves out short-range forces, which can trap a carrier whatever its α.", "Here k is in the reciprocal vectors of the cell that is given.", "The remaining notes are on the crystal's structure and ground state.", "In our tests on oxides and fluorides of Cu or Ag that is beyond divalent, the gap in r²SCAN was typically 45 to 65% narrower than HSE06's, which may itself be too wide."], "caution": "Some of these results are doubtful; see the notes after them.", "structure": {"cell": {"a": 5.255, "b": 3.939, "c": 8.232}, "sites": [["Ca", "2a", 0, 0, 0], ["Cu", "4h", 0, 0.3242, 0.3596], ["O", "4f", 0.2681, 0.5, 0], ["O", "4g", 0.25, 0.0998, 0.25]], "relaxed_in": "r²SCAN", "starting_structure": "a calculated one from the Alexandria database"}, "values": {"electron_frohlich_coupling": null, "electron_polaron_binding_meV": null, "electron_polaron_mass_m_e": null, "hole_frohlich_coupling": 1.79, "hole_polaron_binding_meV": 93, "hole_polaron_mass_m_e": 5.6, "mean_longitudinal_polar_phonon_meV": 50}, "ground_state": {"method": "r²SCAN", "program": "dft", "energy_above_hull_meV_per_atom": 47, "magnetic_order": "none"}, "notes_on_the_results": {"notes": ["ε∞ is 6.56 and ε₀ is 9.93, and 1/ε∞ − 1/ε₀, as a mean over directions, is 0.0553. The longitudinal polar modes that screen most lie between 28 and 88 meV. One mean stands for them only roughly.", "Electrons, at a point near k = (0.4, 0, 0): the conductivity mass is 1.6, and α uses ⟨√m⟩² = 2.0. Summed over the polar modes, α is 1.47, and with a mean phonon of 49 meV the length √(ħ/2mω) is 6.3 Å. The polaron is bound by 74.1 meV, and its mass is 2.4. With the band's anisotropy, the coupling adds to the polaron's mass, to first order, as α = 2.02 would in a round band. By direction and band, the masses run from about 0.59 to 21 or more, so one mass stands for them only roughly. The conductivity mass and the polaron's mass are unsure, since they depend on how the band is interpolated and averaged between the calculated directions. The band is no ellipsoid, and by a rough estimate its warping could change the polaron's mass by a tenth to a fifth. None of these numbers for the electrons counts as a value, since in some directions their band turns back short of the energy at which its mass is fitted, so that the fitted masses jump from one direction to the next.", "Holes, at the zone-boundary point k = (0.5, 0, 0): the conductivity mass is 3.5, and α uses ⟨√m⟩² = 4.0, over 2 bands. Summed over the polar modes, α is 1.79, and with a mean phonon of 50 meV the length √(ħ/2mω) is 4.3 Å. The polaron is bound by 92.7 meV, and its mass is 5.6. With the band's anisotropy, the coupling adds to the polaron's mass, to first order, as α = 2.38 would in a round band. The bands' mixing, which is left out, would make the polaron heavier. By direction and band, the masses run from about 1.4 to 43 or more, so one mass stands for them only roughly. So heavy a carrier, with so short a length, may really be a small polaron, which this model doesn't describe. Many carriers would lie further from the edge than the band was followed, so the conductivity mass and the polaron's mass are rough. Another valley at a point near k = (0.11, 0.5, 0), 0.10 eV further from the gap, is left out.", "Each band within 0.12 eV of an edge is calculated out to 0.4 Å⁻¹ from it, and interpolated smoothly between the calculated directions. The conductivity mass is from the carriers' mean squared speed in those bands, by Boltzmann's weights. Their kT is set to two fifths of the phonons' energy, so that a parabolic band's current would be carried at that energy.", "For the coupling and the range of masses, a band is taken as a parabola in each direction, which understates α and the polaron's mass where it flattens further out. Where it doesn't reach the phonons' energy, the parabola is fitted where it comes nearest to that, and is rough. In the coupling, a split-off band counts by its Boltzmann factor at 300 K, or is left out if it's over 0.04 eV away and flat in some direction. A polaron's mass is the conductivity mass times the factor that Feynman's whole solution gives for the ellipsoid that best fits its band.", "With so narrow a calculated gap, ε∞ and a light band's mass can be far off, and the polarons' values with them.", "The remaining notes are on the crystal's structure and ground state.", "The crystal lies 47 meV per atom above another structure of this formula, one from the Materials Project in space group I4_1/a."]}, "run_times": {"this_property": ["r²SCAN DFPT Γ-point phonons, permittivity and Born charges with their ground state (14 atoms, 120 k-points, further k-points of its own for the field's response): 42 s on 16 vCPUs (AMD EPYC).", "r²SCAN single point with band energies (14 atoms, 48 k-points, bands at 98 k-points): 7 s on 16 vCPUs (AMD EPYC).", "r²SCAN single point with band energies, 7 runs (14 atoms, 48 k-points): from 8 s (bands at 7 k-points) to 14 s (bands at 56 k-points) on 4 vCPUs (AMD EPYC), summing to 71 s.", "r²SCAN single point with band energies, 25 runs (14 atoms, 48 k-points, bands at 10 k-points): 4 to 24 s each on 4 vCPUs (Intel Xeon), summing to 5.3 min.", "Together these used 39 vCPU-minutes."]}}